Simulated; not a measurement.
{"formula": "Sr5(BO3)3F", "space_group": "Pnma", "property": "electric field gradients and quadrupole couplings", "method": {"name": "r²SCAN", "program": "dft", "known_error": "In our tests on 74 crystals, 83 quadrupole couplings of various elements lay typically 10% from the measured ones, and within 25% four times in five, though small ones can be far off."}, "notes": ["The gradients are for atoms at rest. Vzz is the tensor's principal value of largest size. A coupling is the size of eQVzz/h, for the isotope's tabulated quadrupole moment Q (Stone, IAEA, INDC(NDS)-0833, 2021). A site's number counts its element's sites in the structure's order.", "The remaining notes are on the crystal's structure and ground state.", "The gap in r²SCAN is typically 20 to 30% too narrow, by our tests."], "caution": "Some of these results are doubtful; see the notes after them.", "structure": {"cell": {"a": 7.23, "b": 14.07, "c": 9.818}, "sites": [["Sr", "4c", 0.2111, 0.25, 0.0195], ["Sr", "8d", 0.0288, 0.6126, 0.2532], ["Sr", "8d", 0.2483, 0.6199, 0.8741], ["B", "4c", 0.2179, 0.25, 0.6107], ["B", "8d", 0.1994, 0.0387, 0.0615], ["O", "4c", 0.0563, 0.25, 0.5373], ["O", "4c", 0.2153, 0.25, 0.7518], ["O", "4c", 0.3853, 0.25, 0.5447], ["O", "8d", 0.092, 0.0899, 0.1518], ["O", "8d", 0.219, 0.0449, 0.6041], ["O", "8d", 0.2231, 0.0694, 0.9286], ["F", "4c", 0.3656, 0.25, 0.2358]], "relaxed_in": "r²SCAN", "starting_structure": "a measured one from the Crystallography Open Database"}, "values": {"sites": {"Sr1": {"Vzz_1e21_V_per_m2": -5.81, "asymmetry": 0.3, "isotope": "87Sr", "quadrupole_coupling_size_MHz": 42.8, "highest_NQR_line_MHz": 7.09}, "Sr2": {"Vzz_1e21_V_per_m2": -6.18, "asymmetry": 0.66, "isotope": "87Sr", "quadrupole_coupling_size_MHz": 45.5, "highest_NQR_line_MHz": 7.31}, "Sr3": {"Vzz_1e21_V_per_m2": -7.3, "asymmetry": 0.82, "isotope": "87Sr", "quadrupole_coupling_size_MHz": 53.8, "highest_NQR_line_MHz": 8.47}, "B1": {"Vzz_1e21_V_per_m2": 2.62, "asymmetry": 0.1, "Vzz_axis": "along b", "isotope": "11B", "quadrupole_coupling_size_MHz": 2.57, "highest_NQR_line_MHz": 1.29}, "B2": {"Vzz_1e21_V_per_m2": 2.66, "asymmetry": 0.02, "Vzz_axis": "at 89° to its shortest bond (to O)", "isotope": "11B", "quadrupole_coupling_size_MHz": 2.61, "highest_NQR_line_MHz": 1.3}, "O1": {"Vzz_1e21_V_per_m2": -5.66, "asymmetry": 0.39, "isotope": "17O", "quadrupole_coupling_size_MHz": 3.5, "highest_NQR_line_MHz": 1.02}, "O2": {"Vzz_1e21_V_per_m2": -5.96, "asymmetry": 0.6, "isotope": "17O", "quadrupole_coupling_size_MHz": 3.69, "highest_NQR_line_MHz": 1.04}, "O3": {"Vzz_1e21_V_per_m2": -5.76, "asymmetry": 0.42, "isotope": "17O", "quadrupole_coupling_size_MHz": 3.57, "highest_NQR_line_MHz": 1.04}, "O4": {"Vzz_1e21_V_per_m2": -5.46, "asymmetry": 0.7, "isotope": "17O", "quadrupole_coupling_size_MHz": 3.38, "highest_NQR_line_MHz": 0.938}, "O5": {"Vzz_1e21_V_per_m2": -6.3, "asymmetry": 0.55, "isotope": "17O", "quadrupole_coupling_size_MHz": 3.9, "highest_NQR_line_MHz": 1.11}, "O6": {"Vzz_1e21_V_per_m2": -5.6, "asymmetry": 0.69, "isotope": "17O", "quadrupole_coupling_size_MHz": 3.47, "highest_NQR_line_MHz": 0.965}, "F": {"Vzz_1e21_V_per_m2": -0.72, "asymmetry": 0.54}}}, "ground_state": {"method": "r²SCAN", "program": "dft", "energy_above_hull_meV_per_atom": 3, "magnetic_order": "none"}, "notes_on_the_results": {"notes": ["By Löwdin's projections, B1's p orbital along the axis of Vzz holds 0.58 electrons, and the two across it 0.66 each on average; B2's p orbital along the axis of Vzz holds 0.56 electrons, and the two across it 0.65 each on average. These counts move charge from anions to cations, so they compare only between sites with like neighbours, and to about 0.03 electron. In our tests an imbalance of under 0.2 electron followed the gradient poorly.", "Where the asymmetry is near 1, Vzz's sign and axis say little."]}, "run_times": {"this_property": ["r²SCAN single point with electric field gradients (72 atoms, 54 k-points): 42 s on 16 vCPUs (AMD EPYC).", "r²SCAN single point (72 atoms, 54 k-points): 2.2 min on 16 vCPUs (AMD EPYC).", "Together these used 46 vCPU-minutes."]}}